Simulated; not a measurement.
{"subject": "A step of wet etching: the Si–H bond of SiH₂(SiH₃)–H, attacked in water by water, helped by NH₃, with 3 further water molecules", "context": "The cluster is a free molecule that stands for one site of silicon, with no lattice to hold it. The etchant is met in ammonia and the SC-1 clean. Clusters and etchants are crossed systematically, so this needn't be a workable etch, and one step's rate isn't a film's etch rate.", "cluster_smiles": "[SiH3][SiH2:1][H:2]", "etchant_smiles": "[OH2:3].N", "numbered_atoms": "1 is the centre, 2 leaves it, and 3 or an atom like it attacks. Protons on N, O, S and halogens are free to move, so the names are of the starting forms.", "total_charge": 0, "method": {"search": "A learned potential (OrbMol-v2), with a correction for the solvent that we fitted to DFT, searched at random for the complexes, intermediates and saddles, with protons passing directly or by way of the other molecules. It kept only paths on which the named etchant breaks the named bond, though a water may bind the centre too, and which leave the cluster's other bonds whole. So an attack by another of the molecules, on another bond or on a capping group may be faster. Most of that search ran on a quicker network that we taught to copy the potential, which then refined the lowest. All structures are closed shells, so no path by way of radicals, or of the solid's own electrons and holes, was searched.", "structures_and_vibrations": "B3LYP-D4 in PySCF, in a C-PCM continuum of water with SMD's radii (but at least 2 Å for metals), then converged the lowest candidates, followed each saddle downhill to both its ends by relaxations in short steps, and gave the vibrations, by differences of its forces. Its basis is def2-SVP on H to F, and def2-TZVP on heavier atoms without the main groups' f functions, with diffuse functions on N, chalcogens and halogens. Every structure, vibration and energy here is from DFT or beyond. ", "energies": "Final energies are single points by PySCF, in the def2-TZVPD basis with density fitting, in SMD's continuum of water at 25 °C, with SMD18's radii for Br and I and at least 2 Å for each metal. Elements past Kr have def2's scalar-relativistic core potentials, and there is no other relativity, no spin–orbit coupling and no counterpoise correction. The second continuum is C-PCM, with 1.2 times the van der Waals radii (1.32 Å for H, and at least 2.4 Å for metals) and no surface tensions. The values in a vacuum are on the same structures. There most ions with two or more negative charges don't bind their last electrons, which only the basis holds in. CCSD(T) is a composite estimate of its basis limit in a vacuum, with ωB97M-V's solvation energy added: Hartree–Fock in quadruple zeta, MP2's correlation extrapolated from triple and quadruple zeta (both by PySCF), and Psi4's DLPNO-CCSD(T) less its local MP2 in triple zeta, with its normal cut-offs, but for a tight one on pairs and looser ones on triples. The bases are jun-cc-pV(n+d)Z for H, B to F and Al to Cl, cc-pwCVnZ for the d block, and aug-cc-pwCVnZ less its highest diffuse shell for the heavier p block, with core potentials from Cu on. The d block's outer cores and the heavier p block's d shells are correlated, and other cores are frozen. On 14 small reactions of ours, the local approximation was 0.014 eV (0.6% of their mean size) from canonical CCSD(T) on average, and at most 0.04 eV (3%), and bound every complex a little too weakly.", "charges_and_bond_orders": "Charges, Wiberg's bond orders (both in intrinsic atomic orbitals) and frontier levels are ωB97M-V's in SMD. Atoms are numbered by their lines in that point's own structure, and angles are in degrees.", "free_energies": "A free energy adds to each method's energy the zero-point and thermal terms of a rigid rotor and harmonic oscillator, with Grimme's free-rotor entropy for soft modes, at 1 mol/L. Each state is the lowest arrangement that was found for it, with no symmetry number or entropy of conformers, so values are for one bond. Changes of conformer and of hydrogen bonds, the moves of protons away from an intermediate's centre or within the reactants' and products' complexes, and a metal's uptake of water are all taken to be fast.", "barriers_and_rates": "The barrier is the largest rise in free energy along the path, from the separate reactants, their complex, or any intermediate that is reached before that rise's top. B3LYP-D4, with estimated thermal terms, judges which minima off the path are so reached. But where such a minimum seemed deep enough to raise the barrier, and its way in lay within about 30 kJ/mol of that top, ωB97M-V at 25 °C settles it for all methods. Every method's barrier is along the path that is lowest by ωB97M-V, which needn't be its own lowest. Rates are Eyring's, with no tunnelling or recrossing. The continuum is that of pure water at 25 °C at every temperature, which is a rough stand-in for a hot or concentrated bath, and its own entropy is counted in the energy. Bringing molecules together costs a gas's entropy here, so a barrier from the separate reactants probably grows too fast with temperature, by roughly 15 kJ/mol in 100 K, and these rates give no reliable activation energy."}, "known_errors": "These calculations missed their check against measurements, in every method. On 31 measured rates of molecules in water, ωB97M-V's barriers are 13 kJ/mol (17%) off on average, which is over a hundredfold in rate. It orders 49 of 53 clearly different pairs of molecules' rates rightly, but its differences are about as far off as the measured ones are large. Against 19 etch rates of Si, Ge and their compounds, each taken as one site's barrier, it's 27 kJ/mol (30%) off, and orders only 16 of 21 clear pairs rightly, so it doesn't predict selectivities. Its 22 activation energies are 30 kJ/mol (51%) too low on average. No molecule tested an oxidation, fluoride's attack on Si, or any bond of Si or Ge but Si–O, and nothing tested HfO₂, ZrO₂, a low-k film or any III–V compound but AlN. For Si–Si and Si–H bonds, ωB97M-V's barriers are 4 kJ/mol (5%) off on average against five etch rates of silicon, in baths with no oxidant. Water's own path also runs in such a bath, so a barrier above water's doesn't mean that this etchant slows the step. In our own tests, three new searches in place of the one, with an earlier and less thorough way of following them up, moved 102 barriers by 4 kJ/mol (6%) on average, 13 of them by over 10, and by at most 26. Converging and vibrating the structures again in a triple-zeta basis on every atom moved 21 smaller cases' barriers by 1.2 kJ/mol (1.4%) on average, and by at most 4. The forces leave out the grid's response. Adding it, on a finer grid, moved 34 structures' free energies by 0.3 kJ/mol on average (0.4% of a typical barrier), and by at most 3.", "separate_reactants": {"about": "The zero of every level is the cluster alone at 1 mol/L, and the etchant together with its waters at 1 mol/L, each in the continuum.", "cluster": {"centre": "Si2", "centre's_charge": 0.39, "centre's_neighbours": [{"atoms": "Si2–H6", "group": "H, which leaves", "length_ang": 1.487, "bond_order": 0.96, "charge": -0.13}, {"atoms": "Si2–Si1", "group": "SiH₃", "length_ang": 2.348, "bond_order": 1.01, "charge": 0.39, "angle_from_the_leaving_atom": 110}, {"atoms": "Si2–H7", "group": "H", "length_ang": 1.487, "bond_order": 0.96, "charge": -0.13, "angle_from_the_leaving_atom": 109}, {"atoms": "Si2–H8", "group": "H", "length_ang": 1.487, "bond_order": 0.96, "charge": -0.13, "angle_from_the_leaving_atom": 109}], "highest_filled_eV": -10.248, "lowest_empty_eV": 1.155}, "etchant_with_its_waters": {"molecules": "NH₃ + 4 H₂O", "highest_filled_eV": -10.638, "imaginary_modes_counted_as_real_per_cm": ["34i"]}}, "mechanism": "associative: the centre takes a new group, and the bond breaks afterwards", "lowest_path_found": [{"point": "the reactants' complex", "molecules": "Si₂H₆ + NH₃ + 4 H₂O", "free_energy_at_25_C_kJ_per_mol": {"ωB97M-V": 29.9, "PBE0-D3(BJ)": 28.6, "r²SCAN-D4": 29.6, "LC-ωPBE-D3(BJ)": 28.5, "CCSD(T)": 31.6, "ωB97M-V in C-PCM": 36.2}, "energy_without_thermal_terms_by_ωB97M-V_kJ_per_mol": -17.8, "centre": "Si2", "centre's_charge": 0.38, "centre's_neighbours": [{"atoms": "Si2–H3", "group": "H, which leaves", "length_ang": 1.487, "bond_order": 0.96, "charge": -0.13}, {"atoms": "Si2–Si1", "group": "SiH₃", "length_ang": 2.347, "bond_order": 1.01, "charge": 0.38, "angle_from_the_leaving_atom": 111}, {"atoms": "Si2–H12", "group": "H", "length_ang": 1.486, "bond_order": 0.96, "charge": -0.13, "angle_from_the_leaving_atom": 109}, {"atoms": "Si2–H13", "group": "H", "length_ang": 1.487, "bond_order": 0.97, "charge": -0.12, "angle_from_the_leaving_atom": 108}]}, {"point": "saddle 1", "what": "Between the two ends of its descents, Si2–O8 forms and H24 moves from O8 to N5.", "unstable_mode_per_cm": "132i", "that_mode_mostly_changes": ["Si2–O8"], "free_energy_at_25_C_kJ_per_mol": {"ωB97M-V": 78.7, "PBE0-D3(BJ)": 72.2, "r²SCAN-D4": 69.2, "LC-ωPBE-D3(BJ)": 75.9, "CCSD(T)": 89.9, "ωB97M-V in C-PCM": 77.6}, "energy_without_thermal_terms_by_ωB97M-V_kJ_per_mol": 23.0, "centre": "Si2", "centre's_charge": 0.45, "centre's_neighbours": [{"atoms": "Si2–H3", "group": "H, which leaves", "length_ang": 1.486, "bond_order": 0.94, "charge": -0.16}, {"atoms": "Si2–Si1", "group": "SiH₃", "length_ang": 2.347, "bond_order": 0.99, "charge": 0.36, "angle_from_the_leaving_atom": 119}, {"atoms": "Si2–O8", "group": "OH", "length_ang": 2.279, "bond_order": 0.19, "charge": -0.89, "hydrogen_bonds_accepted": 2, "angle_from_the_leaving_atom": 81}, {"atoms": "Si2–H12", "group": "H", "length_ang": 1.535, "bond_order": 0.84, "charge": -0.24, "angle_from_the_leaving_atom": 98}, {"atoms": "Si2–H13", "group": "H", "length_ang": 1.487, "bond_order": 0.94, "charge": -0.16, "angle_from_the_leaving_atom": 117}], "other_changing_bonds": [{"atoms": "N5–H24", "length_ang": 1.11, "bond_order": 0.65}, {"atoms": "O8–H24", "length_ang": 1.493, "bond_order": 0.23}], "other_imaginary_modes_counted_as_real_per_cm": ["11i"]}, {"point": "intermediate 1", "what": "an adduct", "molecules": "Si₂H₇O⁻ + NH₄⁺ + 3 H₂O", "free_energy_at_25_C_kJ_per_mol": {"ωB97M-V": 73.2, "PBE0-D3(BJ)": 67.5, "r²SCAN-D4": 65.5, "LC-ωPBE-D3(BJ)": 71.9, "CCSD(T)": 83.8, "ωB97M-V in C-PCM": 72.6}, "energy_without_thermal_terms_by_ωB97M-V_kJ_per_mol": 12.5, "centre": "Si2", "centre's_charge": 0.53, "centre's_neighbours": [{"atoms": "Si2–H3", "group": "H, which leaves", "length_ang": 1.498, "bond_order": 0.91, "charge": -0.19}, {"atoms": "Si2–Si1", "group": "SiH₃", "length_ang": 2.354, "bond_order": 0.97, "charge": 0.31, "angle_from_the_leaving_atom": 121}, {"atoms": "Si2–O8", "group": "OH", "length_ang": 1.948, "bond_order": 0.33, "charge": -0.89, "hydrogen_bonds_accepted": 2, "angle_from_the_leaving_atom": 88}, {"atoms": "Si2–H12", "group": "H", "length_ang": 1.579, "bond_order": 0.77, "charge": -0.29, "angle_from_the_leaving_atom": 92}, {"atoms": "Si2–H13", "group": "H", "length_ang": 1.498, "bond_order": 0.91, "charge": -0.18, "angle_from_the_leaving_atom": 118}]}, {"point": "saddle 2", "what": "Between the two ends of its descents, Si2–N5 forms, Si2–H3 breaks and H18 moves from N5 to H3.", "unstable_mode_per_cm": "1145i", "that_mode_mostly_changes": ["N5–H18", "H3–H18"], "free_energy_at_25_C_kJ_per_mol": {"ωB97M-V": 92.4, "PBE0-D3(BJ)": 80.2, "r²SCAN-D4": 73.5, "LC-ωPBE-D3(BJ)": 89.8, "CCSD(T)": 104.1, "ωB97M-V in C-PCM": 92.8}, "energy_without_thermal_terms_by_ωB97M-V_kJ_per_mol": 49.1, "centre": "Si2", "centre's_charge": 0.74, "centre's_neighbours": [{"atoms": "Si2–H3", "group": "H₂, which leaves", "length_ang": 1.937, "bond_order": 0.28, "charge": -0.28}, {"atoms": "Si2–Si1", "group": "SiH₃", "length_ang": 2.339, "bond_order": 0.97, "charge": 0.33, "angle_from_the_leaving_atom": 76}, {"atoms": "Si2–O4", "group": "OH", "length_ang": 1.744, "bond_order": 0.56, "charge": -0.91, "hydrogen_bonds_accepted": 1, "angle_from_the_leaving_atom": 178}, {"atoms": "Si2–N5", "group": "NH₄", "length_ang": 3.709, "bond_order": 0.03, "charge": -0.71, "hydrogen_bonds_accepted": 0, "angle_from_the_leaving_atom": 33}, {"atoms": "Si2–H12", "group": "H", "length_ang": 1.487, "bond_order": 0.91, "charge": -0.17, "angle_from_the_leaving_atom": 80}, {"atoms": "Si2–H13", "group": "H", "length_ang": 1.481, "bond_order": 0.92, "charge": -0.17, "angle_from_the_leaving_atom": 82}], "other_changing_bonds": [{"atoms": "H3–H18", "length_ang": 1.01, "bond_order": 0.44}, {"atoms": "N5–H18", "length_ang": 1.329, "bond_order": 0.42}]}, {"point": "the products' complex", "molecules": "Si₂H₅O⁻ + NH₄⁺ + H₂ + 3 H₂O", "free_energy_at_25_C_kJ_per_mol": {"ωB97M-V": -26.7, "PBE0-D3(BJ)": -27.4, "r²SCAN-D4": -39.7, "LC-ωPBE-D3(BJ)": -28.6, "CCSD(T)": -24.2, "ωB97M-V in C-PCM": -25.5}, "energy_without_thermal_terms_by_ωB97M-V_kJ_per_mol": -56.4, "centre": "Si2", "centre's_charge": 0.87, "centre's_neighbours": [{"atoms": "Si2–H3", "group": "H₂, which leaves", "length_ang": 3.949, "bond_order": 0, "charge": 0.01}, {"atoms": "Si2–Si1", "group": "SiH₃", "length_ang": 2.361, "bond_order": 0.94, "charge": 0.3}, {"atoms": "Si2–O6", "group": "O", "length_ang": 1.617, "bond_order": 0.89, "charge": -1.03, "hydrogen_bonds_accepted": 3}, {"atoms": "Si2–H12", "group": "H", "length_ang": 1.498, "bond_order": 0.88, "charge": -0.2}, {"atoms": "Si2–H13", "group": "H", "length_ang": 1.499, "bond_order": 0.88, "charge": -0.2}]}], "barrier": {"at_25_C_kJ_per_mol": {"ωB97M-V": 92.4, "PBE0-D3(BJ)": 80.2, "r²SCAN-D4": 73.5, "LC-ωPBE-D3(BJ)": 89.8, "CCSD(T)": 104.1, "ωB97M-V in C-PCM": 92.8}, "range_over_the_methods_kJ_per_mol": 30.6, "that_range_as_percent_of_ωB97M-V's_barrier": 33, "by_ωB97M-V_it_runs": "from the separate reactants to saddle 2", "its_parts_by_ωB97M-V_kJ_per_mol": {"energy_in_a_vacuum": 29.5, "the_continuum": 19.6, "zero_point_energy": -3.8, "thermal_enthalpy": -0.8, "minus_T_times_entropy": 47.8}, "the_same_rise_by_the_structures'_B3LYP-D4_kJ_per_mol": 98.4}, "rates": [{"celsius": 25, "barrier_by_ωB97M-V_kJ_per_mol": 92.4, "log10_of_the_rate_per_second_with_1_mol_per_L_of_etchant": {"ωB97M-V": -3.4, "PBE0-D3(BJ)": -1.3, "r²SCAN-D4": -0.1, "LC-ωPBE-D3(BJ)": -2.9, "CCSD(T)": -5.4, "ωB97M-V in C-PCM": -3.5}, "log10_of_the_dilute_rate_constant_from_the_separate_reactants_by_ωB97M-V_L_per_mol_s": -3.4}, {"celsius": 80, "barrier_by_ωB97M-V_kJ_per_mol": 101.6, "log10_of_the_rate_per_second_with_1_mol_per_L_of_etchant": {"ωB97M-V": -2.2, "PBE0-D3(BJ)": -0.3, "r²SCAN-D4": 0.6, "LC-ωPBE-D3(BJ)": -1.8, "CCSD(T)": -3.9, "ωB97M-V in C-PCM": -2.2}}], "net_reaction": {"about": "That bond's reaction with the neutral reagent, between separate molecules in the continuum with no explicit water, each at 1 mol/L but for water, which is pure. Against eight measured equilibria, ωB97M-V's net reactions are 28 kJ/mol (109%) too favourable for the four in which HF replaces a borate's OH, and 6 (47%) off on average for the rest.", "smiles": "O + [SiH3][SiH3] >> O[SiH2][SiH3] + [H][H]", "free_energy_at_25_C_kJ_per_mol": {"ωB97M-V": -48.6, "PBE0-D3(BJ)": -41.0, "r²SCAN-D4": -51.8, "LC-ωPBE-D3(BJ)": -44.6, "CCSD(T)": -47.4, "ωB97M-V in C-PCM": -56.1}, "energy_without_thermal_terms_by_ωB97M-V_kJ_per_mol": -36.1}, "other_saddles_or_held_points": {"about": "These are the structures' own B3LYP-D4 energies, with no thermal terms, above the reactants' complex. None is on the paths above.", "list": [{"between": ["the products' complex", "an intermediate with the bond broken and a new group on the centre"], "is_a_saddle": true, "energy_kJ_per_mol": 56.5, "changing_bonds_ang": ["H–H 1.14", "O–H 1.13"]}, {"between": ["intermediate 1", "an intermediate with the bond broken and a new group on the centre"], "is_a_saddle": true, "energy_kJ_per_mol": 79.3, "changing_bonds_ang": ["Si–H 2.21"]}]}, "starts_in_the_search": 9510, "series": ["Si–H, with H or SiH₃ on the centre, in which what changes is the number of SiH₃ groups on the centre", "Si(SiH₃)–H, with H or OH on the centre, in which what changes is the number of OH groups on the centre", "Si(SiH₃)–H, with H or F on the centre, in which what changes is the number of F groups on the centre", "SiH₂(SiH₃)–H with each etchant"], "structures_ang": {"the separate cluster": ["Si 0.959 0.636 -0.232", "Si -0.959 -0.636 0.233", "H 0.786 1.385 -1.506", "H 1.211 1.614 0.860", "H 2.148 -0.247 -0.360", "H -1.225 -1.594 -0.873", "H -0.777 -1.407 1.492", "H -2.143 0.249 0.387"], "the reactants' complex": ["Si 0.796 -1.879 -0.953", "Si -1.167 -1.421 -2.156", "H -1.375 0.046 -2.281", "O -0.769 1.392 1.173", "N -2.436 -0.735 1.418", "O 3.168 1.161 0.031", "O 0.769 1.998 -1.001", "O 1.693 0.929 2.452", "H 1.975 -1.331 -1.671", "H 0.740 -1.287 0.405", "H 0.971 -3.351 -0.821", "H -2.351 -2.010 -1.477", "H -1.074 -1.999 -3.523", "H -1.405 0.603 1.244", "H -1.266 2.158 1.498", "H -2.968 -0.668 2.289", "H -1.919 -1.617 1.459", "H -3.121 -0.833 0.665", "H 2.349 1.464 -0.434", "H 3.756 1.930 0.030", "H 0.400 1.620 -1.812", "H 0.137 1.748 -0.281", "H 0.804 1.089 2.067", "H 2.292 0.990 1.677"], "saddle 1": ["Si -1.164 -1.623 -0.804", "Si -1.532 -1.774 1.510", "H -0.521 -2.454 2.361", "O 0.700 2.528 -1.811", "N -0.878 2.064 0.534", "O 2.252 0.288 -2.018", "O 2.255 -0.814 0.443", "O 0.042 -0.127 1.594", "H -0.049 -2.521 -1.219", "H -0.833 -0.259 -1.290", "H -2.371 -2.074 -1.556", "H -2.573 -2.901 1.475", "H -2.368 -0.729 2.157", "H 1.307 3.281 -1.756", "H 1.284 1.731 -1.897", "H -0.831 2.854 1.184", "H -1.856 1.929 0.260", "H -0.315 2.285 -0.314", "H 1.815 -0.335 -2.618", "H 2.243 -0.161 -1.128", "H 1.384 -0.565 0.917", "H 2.270 -1.782 0.423", "H 0.228 0.014 2.534", "H -0.488 1.143 1.017"], "intermediate 1": ["Si -1.285 -1.569 -0.822", "Si -1.306 -1.741 1.525", "H -0.272 -2.542 2.257", "O 0.762 2.507 -1.798", "N -0.903 2.072 0.440", "O 2.326 0.278 -1.985", "O 2.242 -0.686 0.541", "O -0.118 -0.203 1.655", "H -0.611 -2.767 -1.408", "H -0.643 -0.377 -1.450", "H -2.689 -1.605 -1.333", "H -2.254 -2.994 1.363", "H -2.322 -0.992 2.332", "H 1.358 3.268 -1.721", "H 1.357 1.718 -1.885", "H -0.862 2.863 1.089", "H -1.868 1.971 0.110", "H -0.276 2.260 -0.379", "H 1.874 -0.353 -2.565", "H 2.283 -0.130 -1.080", "H 1.350 -0.520 0.972", "H 2.386 -1.641 0.614", "H 0.071 0.010 2.583", "H -0.597 1.175 0.943"], "saddle 2": ["Si -0.554 0.912 1.811", "Si -1.186 1.376 -0.393", "H -2.438 0.016 0.184", "O -0.057 2.580 -0.957", "N -1.927 -2.247 -0.108", "O 2.549 1.856 -0.980", "O 0.924 -2.369 -0.851", "O 2.669 -0.571 0.258", "H -0.255 -0.536 1.979", "H 0.647 1.662 2.288", "H -1.671 1.246 2.740", "H -2.470 2.106 -0.560", "H -0.856 0.359 -1.418", "H 1.599 2.142 -1.011", "H -0.122 3.448 -0.529", "H -2.132 -2.760 0.754", "H -2.483 -2.652 -0.865", "H -2.231 -0.963 0.050", "H 2.823 1.782 -1.907", "H 2.622 0.320 -0.175", "H 1.360 -3.230 -0.761", "H -0.923 -2.349 -0.333", "H 2.568 -0.402 1.206", "H 1.542 -1.725 -0.424"], "the products' complex": ["Si 1.725 2.798 0.424", "Si 1.502 0.659 1.397", "H -2.285 1.687 0.947", "O 2.087 -2.290 -0.896", "N -0.638 0.176 -1.762", "O 0.763 -0.392 0.416", "O -1.230 -1.936 1.184", "O -2.776 -1.576 -1.035", "H 2.399 3.756 1.348", "H 0.402 3.385 0.064", "H 2.532 2.748 -0.829", "H 0.772 0.838 2.694", "H 2.880 0.211 1.778", "H 1.605 -1.586 -0.374", "H 1.888 -3.118 -0.435", "H -0.927 1.157 -1.813", "H -1.479 -0.434 -1.678", "H -0.120 -0.063 -2.613", "H -0.459 -1.330 0.954", "H -0.025 0.008 -0.890", "H -1.886 1.047 0.847", "H -1.628 -1.552 1.979", "H -2.827 -2.420 -1.508", "H -2.278 -1.775 -0.200"]}, "run_times": ["search by a learned potential (OrbMol-v2) plus a model of solvation (24 atoms): 921 s on 32 vCPUs (AMD EPYC).", "convergence of saddles, with the descents to their ends, by B3LYP-D4 in C-PCM water, in PySCF, 4 runs (24 atoms): 315 to 903 s each on 8 vCPUs (AMD EPYC).", "relaxation of the lowest candidates by B3LYP-D4 in C-PCM water, in PySCF, 3 runs (24 atoms): 281 to 537 s each on 8 vCPUs (AMD EPYC, Intel Xeon).", "vibrations by B3LYP-D4 in C-PCM water, in PySCF, 5 runs (24 atoms): 424 to 613 s each on 16 vCPUs (AMD EPYC, Intel Xeon).", "def2-TZVPD single points in PySCF, in four functionals in SMD water, and in ωB97M-V also in C-PCM and a vacuum, 11 runs (2 to 24 atoms): 5 to 711 s each on 4 vCPUs (AMD EPYC, Intel Xeon).", "search by a learned potential (OrbMol-v2) plus a model of solvation, 4 runs (2 to 9 atoms): 10 to 26 s each on 4 vCPUs (AMD EPYC).", "relaxation of the lowest candidates by B3LYP-D4 in C-PCM water, in PySCF, 5 runs (2 to 16 atoms): 12 to 155 s each on 4 vCPUs (AMD EPYC).", "vibrations by B3LYP-D4 in C-PCM water, in PySCF, 5 runs (2 to 16 atoms): 4 to 267 s each on 4 vCPUs (AMD EPYC).", "search by a learned potential (OrbMol-v2) plus a model of solvation (16 atoms): 433 s on 16 vCPUs (AMD EPYC)."]}